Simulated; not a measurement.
{"formula": "Cs2KIF8", "space_group": "I-4m2", "property": "effective masses", "method": {"name": "r²SCAN without spin–orbit coupling or phonons, as the bare bands' conductivity masses, averaged over each edge's carriers at 300 K", "program": "The DFT code and BoltzTraP2 26.3.1"}, "notes": ["A carrier's mass is the harmonic mean over directions.", "The distance to the next band is the least at one k-point, among the states within 0.1 eV of the edge.", "Spin–orbit coupling on its heavy atoms can change the masses markedly.", "Coordinates of k are in the reciprocal axes of the conventional cell.", "The remaining notes are on the crystal's structure and ground state.", "The gap of a halide in r²SCAN is typically 25 to 35% too narrow, by our tests.", "With spin–orbit coupling a gap in r²SCAN is usually too narrow, so it needn't be nearer the real one than the gap without."], "caution": "Some of these results are doubtful; see the notes after them.", "values": {"electron_mass_mₑ": 6.3, "electron_masses_by_direction_mₑ": {"in the ab plane": 6.3, "along c": 6.4}, "electron_density_of_states_mass_mₑ": 11, "effective_density_of_conduction_states_at_300_K_per_cm3": 9.7e+20, "conduction_bottom_at": "zone-boundary point k = (0.5, 0, 0.5)", "distance_to_the_next_conduction_band_eV": 0.01, "hole_mass_mₑ": 12, "hole_masses_by_direction_mₑ": {"in the ab plane": 15, "along c": 9.6}, "hole_density_of_states_mass_mₑ": 19, "effective_density_of_valence_states_at_300_K_per_cm3": 2.1e+21, "valence_top_at": "near k = (0.33, 0.1, 1)", "distance_to_the_next_valence_band_eV": 0.73}, "structure": {"cell": {"a": 6.407, "c": 11.744}, "sites": [["Cs", "2a", 0, 0, 0], ["Cs", "2c", 0, 0.5, 0.25], ["K", "2b", 0, 0, 0.5], ["I", "2d", 0, 0.5, 0.75], ["F", "16j", 0.1883, 0.304, 0.6453]], "relaxed_in": "r²SCAN", "starting_structure": "a calculated one from the Alexandria database"}, "ground_state": {"method": "r²SCAN", "program": "dft", "energy_above_hull_meV_per_atom": 65, "magnetic_order": "none"}, "notes_on_the_results": {"on_the_method": {"known_error": "We have no test on bands as narrow as its electrons' and holes', whose masses depend strongly on the functional, and whose real carriers often hop as small polarons."}}, "run_times": {"this_property": ["r²SCAN single point with band energies, 3 runs (12 atoms, 36 k-points): from 9 s (bands at 1 k-point) to 18 s (bands at 44 k-points) on 4 vCPUs (Intel Xeon), summing to 45 s.", "r²SCAN single point with band energies, 3 runs (12 atoms, 36 k-points): from 16 s to 34 s (both of those: bands at 320 k-points) on 16 vCPUs, summing to 81 s.", "BoltzTraP2, band interpolation and Boltzmann transport (12 atoms, 4 bands, 221 irreducible k-points): 6 s on 4 vCPUs (Intel Xeon).", "Together these used 25 vCPU-minutes."]}}